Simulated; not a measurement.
{"formula": "Mg5Zn24", "space_group": "I-43m", "property": "optical response and colour of a metal", "method": {"name": "r²SCAN", "program": "dft", "known_error": "In our tests on 21 metals, its reflectance near 633 nm missed the measured one by 4 percentage points in the median, but by 19 to 28 in copper, TiN and AuAl₂, and in an earlier test by 38 in VN."}, "notes": ["The spectrum is that of independent particles, without local fields or spin–orbit coupling. The free electrons' damping isn't calculated, but taken as 0.1 eV. The transitions between bands are smeared by 0.1 eV, and their lifetimes, which would smooth peaks and dips, are left out.", "A reflectance is a flat surface's at normal incidence, and the colour is that of its mirror reflection in daylight. They and ε are means over polarisations. The film is free-standing and has that mean ε, and the sunlight is AM1.5G. The sphere is far smaller than the wavelength, and a value for a range is a mean over photon energy.", "The lowest plasmon is taken as the first energy at which ε₁ rises through zero with an ε₂ under 2, or under 5 if that zero is sharp. The strongest peak of energy loss can lie far higher. Over 8 eV ε₁ often grazes zero, so the plasmon can be many eV wide, and another zero could have counted. Its energy hasn't been tested against measurement."], "structure": {"cell": {"a": 9.59}, "sites": [["Mg", "2a", 0, 0, 0], ["Mg", "8c", 0.1866, 0.1866, 0.1866], ["Zn", "24g", 0.092, 0.092, 0.7167], ["Zn", "24g", 0.1407, 0.1407, 0.4635]], "relaxed_in": "r²SCAN", "starting_structure": "a calculated one from the Alexandria database"}, "values": {"unscreened_plasma_energy_of_free_electrons_eV": 5.46, "lowest_plasmon_eV": 12.04, "interband_onset_eV": null, "reflectance_percent": {"450 nm": 81, "550 nm": 81, "633 nm": 81, "650 nm": 81}, "permittivity_at_633_nm": {"ε1": -33, "ε2": 29}, "interband_ε2": {"0.5 eV": 219, "0.75 eV": 101, "1 eV": 75, "1.25 eV": 55, "1.5 eV": 37, "2 eV": 27, "3 eV": 10, "5 eV": 1.9}, "plasmonic_quality_−ε1/ε2_at_633_nm": 1.1, "colour_CIELAB": {"L*": 92, "a*": 0, "b*": 0, "C*": 0}, "sunlight_absorbed_by_an_opaque_piece_percent": 17, "daylight_through_a_10_nm_film_percent": 12, "absorption_of_a_small_sphere_in_water_um2_per_um3": {"400 to 700 nm": 6.3, "700 to 1350 nm": 1.7}, "mean_interband_ε2_from_800_to_2500_nm": 83}, "ground_state": {"method": "r²SCAN", "program": "dft", "energy_above_hull_meV_per_atom": 37, "magnetic_order": "none"}, "notes_on_the_results": {"notes": ["With the transitions between bands, the lowest plasmon lies at 12.04 eV, where the mean ε₁ rises through zero and ε₂, with the free electrons' part, is 0.62.", "The mean ε₂ of the transitions between bands is already over 1 at 0.3 eV, the lowest energy that is looked at, so no onset is given. A clear window, in which it stays under 1 just above the plasmon, is looked for only where the plasmon lies under 5 eV.", "The absorption of a small sphere of it in water has no strong, clear peak between 0.5 and 5 eV, but rises to 74 μm² per μm³ by 5 eV. The sphere's plasmon needs ε₁ near −3.5 and a small ε₂."]}, "run_times": {"this_property": ["r²SCAN single point with independent-particle optics (29 atoms, 6×6×6 k-mesh, 307 bands, k·p interpolation between the k-points): 1.7 min on 16 vCPUs (Intel Xeon)."]}}